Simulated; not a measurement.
{"formula": "PbPo", "space_group": "Fm-3m", "property": "Bader charges", "method": {"name": "r²SCAN+rVV10, with Bader's analysis of the density", "program": "our DFT code", "known_error": "In our tests on over 100 crystals, our DFT code's and VASP's mean charges of an element differed by 0.01 e in the median, and by about 0.3 e at most, in perchlorates, where our DFT code's match a calculation with all the electrons."}, "notes": ["A Bader charge is not an oxidation state: in a salt it's usually smaller, and in an alloy it also counts how the atoms share the space.", "Our own script averages the atoms' charges, and gives any maximum of the density on a bond between two like atoms of a non-metal or metalloid to those atoms.", "The values leave out spin–orbit coupling.", "The remaining notes are on the crystal's structure and ground state.", "Rough estimates, from structures that learned potentials relaxed, put some other structures of this formula higher, and DFT didn't calculate them.", "Nearly all the compounds of Po from which the hull is built are copies of like elements' compounds, so a missing competing phase is likelier than usual.", "Without spin–orbit coupling, the gap in r²SCAN+rVV10 of a compound of Pb, Bi or Po can be far wider than the real one, as it is in PbTe and Bi₂Te₃.", "With spin–orbit coupling a gap in r²SCAN+rVV10 is usually too narrow, so it needn't be nearer the real one than the gap without."], "values": {"mean_charges_e": {"Pb": 0.62, "Po": -0.62}, "mean_basin_volumes_Å3": {"Pb": 29.4, "Po": 43.0}}, "structure": {"cell": {"a": 6.618}, "sites": [["Pb", "4a", 0, 0, 0], ["Po", "4b", 0.5, 0.5, 0.5]], "relaxed_in": "r²SCAN+rVV10", "starting_structure": "a measured one from the Crystallography Open Database"}, "ground_state": {"method": "r²SCAN+rVV10", "program": "our DFT code", "energy_above_hull_meV_per_atom": 0, "magnetic_order": "none"}, "run_times": {"this_property": ["Our DFT code, r²SCAN+rVV10 single point with Bader charges (2 atoms, 8×8×8 k-mesh): 4 s on 4 vCPUs (AMD EPYC)."]}}